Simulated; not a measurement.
{"formula": "NaHgPO4", "space_group": "Cmcm", "property": "band gap", "method": {"name": "HSE06, without phonons or spin–orbit coupling, but for the values that name the coupling", "program": "dft", "known_error": "In our tests on 150 semiconductors to which it gave 1 to 4 eV, HSE06 missed the measured gap by 0.3 eV on average, and was up to about 1 eV too narrow in ionic ones."}, "notes": ["HSE06's band edges were sought on its k-mesh, at points where the ground state's bands lie at or near their edges, and where its own levels pointed to a narrower gap. So a place that symmetry doesn't fix is usually taken from those bands, and is only rough.", "The change that spin–orbit coupling makes to the gap is from HSE06 made self-consistent with it.", "Coordinates of k are in the reciprocal axes of the conventional cell."], "values": {"band_gap_eV": 3.32, "gap_type": "indirect", "valence_top_at": "near k = (0.17, 1, 0.47)", "conduction_bottom_at": "Γ", "least_direct_gap_eV": 3.63, "least_direct_gap_at": "Γ", "band_gap_with_spin_orbit_eV": 3.27, "least_direct_gap_with_spin_orbit_eV": 3.64}, "structure": {"cell": {"a": 5.858, "b": 9.394, "c": 6.464}, "sites": [["Na", "4a", 0, 0, 0], ["Hg", "4c", 0, 0.3059, 0.25], ["P", "4c", 0, 0.6391, 0.25], ["O", "8f", 0, 0.254, 0.5645], ["O", "8g", 0.2151, 0.5468, 0.25]], "relaxed_in": "r²SCAN", "starting_structure": "a calculated one from the Materials Project"}, "ground_state": {"method": "r²SCAN", "program": "dft", "energy_above_hull_meV_per_atom": 0, "band_gap_eV": 2.2, "band_gap_with_spin_orbit_eV": 2.15, "magnetic_order": "none"}, "run_times": {"this_property": ["HSE06 single point with band energies, 2 runs (14 atoms): 11 s (3×3×3 k-mesh, bands at 1 k-point) and 19 s (48 k-points, bands at 4 k-points) on 16 vCPUs (AMD EPYC).", "HSE06+SOC single point with band energies (14 atoms, 3×3×3 k-mesh, bands at 1 k-point): 3.3 min on 16 vCPUs (Intel Xeon).", "Together these used 61 vCPU-minutes."]}}